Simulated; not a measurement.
{"formula": "Tm3B5O12", "space_group": "Pmna", "property": "band gap", "method": {"name": "HSE06, without phonons or spin–orbit coupling", "program": "our DFT code"}, "notes": ["HSE06's band edges were sought on its k-mesh, at points where the ground state's bands lie at or near their edges, and where its own levels pointed to a narrower gap. So a place that symmetry doesn't fix is usually taken from those bands, and is only rough.", "Real 4f levels can lie within the gap, and absorb light below it.", "Coordinates of k are in the reciprocal axes of the conventional cell.", "The remaining notes are on the crystal's structure and ground state.", "The measured crystal that matches it was made under high pressure, and may be only metastable at normal pressure.", "Tm is calculated as trivalent, with its 4f electrons held in the core, so their moment and levels are left out. Its PAW file is pslibrary's, regenerated with an added f projector that was set by agreement with VASP."], "structure": {"cell": {"a": 12.738, "b": 4.569, "c": 12.42}, "sites": [["Tm", "4e", 0.1323, 0, 0], ["Tm", "8i", 0.1354, -0.0019, 0.3065], ["B", "4f", 0.3384, 0.5, 0], ["B", "4h", 0, 0.4567, 0.6263], ["B", "4h", 0, 0.4626, 0.8506], ["B", "8i", 0.2019, 0.4678, 0.1509], ["O", "4g", 0.25, 0.3402, 0.25], ["O", "4h", 0, 0.2417, 0.9301], ["O", "4h", 0, 0.2399, 0.3602], ["O", "4h", 0, 0.3034, 0.7386], ["O", "8i", 0.095, 0.3392, 0.1452], ["O", "8i", 0.0959, 0.3346, 0.5743], ["O", "8i", 0.2042, 0.2212, 0.8483], ["O", "8i", 0.2332, 0.3085, 0.4356]], "relaxed_in": "r²SCAN", "starting_structure": "a measured one from the Crystallography Open Database"}, "values": {"band_gap_eV": 7.17, "gap_type": "indirect", "valence_top_at": "near k = (0, 0.38, 0)", "conduction_bottom_at": "Γ", "least_direct_gap_eV": 7.25, "least_direct_gap_at": "Γ"}, "ground_state": {"method": "r²SCAN", "program": "our DFT code", "energy_above_hull_meV_per_atom": 5, "band_gap_eV": 5.97, "magnetic_order_without_4f_moments": "none"}, "notes_on_the_results": {"on_the_method": {"known_error": "In our tests on 19 crystals other than halides to which it gave over 6 eV, HSE06 missed the measured gap, mostly an edge of absorption, by 0.65 eV on average, and was usually too narrow."}}, "run_times": {"this_property": ["Our DFT code, HSE06 single point with band energies (80 atoms, 8 k-points, bands at 2 k-points): 6.0 min on 32 vCPUs (AMD EPYC)."]}}